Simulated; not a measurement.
{"property": "core-level binding energies and their shifts (XPS)", "surface": "Ge(100)-(2×1), with one OH and one H on each dimer, and every OH on the same side of the row", "species": "What this step leaves on the surface.", "step": "First ligand exchange, on Ge(100)-(2×1), with one OH and one H on each dimer, and every OH on the same side of the row: SiH₂(NEt₂)₂ binds at O–H and loses NEt₂ as HNEt₂", "equation": "O–H* + SiH₂(NEt₂)₂ → O–SiH₂(NEt₂)* + HNEt₂", "notation": "A star marks what is bound to the surface. NEt₂ is diethylamido.", "molecules": ["SiH₂(NEt₂)₂, bis(diethylamino)silane (BDEAS)", "HNEt₂, diethylamine"], "structure_from": "r²SCAN+rVV10 in our DFT code relaxed it, after a search with a learned potential. In that functional the step's energy is -1.05 eV, where a negative one is downhill. That doesn't show that the step occurs, and the product may have lower forms.", "series": ["Core levels after a step on several surfaces: SiH₂(NEt₂)₂ binds at X–H and loses NEt₂ as HNEt₂, changing the surface", "Core levels after a step on Ge(100)-(2×1), with one OH and one H on each dimer, and every OH on the same side of the row: SiH₂L₂ binds at O–H and loses L as HL, changing the ligand L"], "slab": "The slab was cut from the bulk crystal, with 7 atomic layers and an H-capped back. The lowest 2 layers and their H are held. The best arrangements from annealing with the learned potential PET-MAD-S were at most 0.01 eV lower in DFT. Here its cell has 56 Ge, 4 O, 35 H, Si, 4 C and N in all, on 1.28 nm², which makes 0.78 of the added species per nm².", "definition": "A binding energy is the energy that takes one electron out of that atom's core shell, with the other electrons relaxed and the nuclei held, as in the main line of an X-ray photoelectron spectrum (XPS). It counts from the clean face's vacuum level, with the substrate's own lines held where they are on the clean face, as spectra are aligned in practice. A measured spectrum counts from the sample's Fermi level, and so lies several eV lower, so it's the distances between the lines here, the substrate's included, that compare with one. A shift is this line less the other, so that a positive one is a higher binding energy. Its initial-state part is the change in the depth of the shell's Kohn–Sham level without a hole, and its final-state part is the rest, which is negative where the hole is better screened. Satellites, multiplets and vibrations are left out.", "method": "Plane-wave PAW DFT in VASP 6.6.1, in r²SCAN, HSE06 and PBEsol, all on that one structure, with a cutoff of 450 eV, real-space projectors, Gaussian smearing of 0.05 eV, a shifted 2×2 mesh, and the Coulomb kernel cut off across the vacuum. The PAW files are Ge_d, O, H, Si_GW, C and N_GW. Each energy is the difference of two self-consistent total energies, with and without the hole (ΔSCF). The hole is spherical and has no spin, and the rest of the core is frozen. The runs have no spin. The electron leaves the slab. Our own classical correction turns the thin slab, with a hole in every cell, into a thick solid with one hole. It treats the hole as a charge in a layered dielectric (after Komsa and Pasquarello, Phys. Rev. Lett. 110, 095505, 2013), whose permittivity is the slab's own answer to a field in r²SCAN. With a hole the bands' fillings are held, with few or no empty bands, so VASP's warnings of too few bands and of their order are expected. The energy is minimised until a step gains under 3 meV, or for at most 16 steps (twice, if those still gain over 30), in PBEsol from the ground state's orbitals, and then in each other functional from the last one's. That aims at the state which grows out of the ground state, though where the hole pulls an empty level down, electrons can drift into it. Ge's 3d shell is in the valence, so a hole in its 3p shell stands in for one in 3d. HSE06 took one point of that mesh, plus r²SCAN's change from there to the whole mesh. Charges are Bader's, from critic2, and count the hole's own. They're only a rough guide to a shift, since a hole makes its atom's basin swell, and the border between two atoms of one element moves easily. So a species' gain of Bader electrons overstates what the hole draws from the slab, most of all where its atom is bonded to the surface. A bond here is a distance within about 0.4 Å of the sum of two covalent radii. For H that is 0.3 Å, so a line's fragment may be named without an H that bridges to the surface.", "scale": "The calculation gives only differences, so each functional is made to match one measured line of each element, which no shift depends on: Si 2p3/2 at 107.1 eV in SiH4 gas (our estimate from the 107.3 eV that Ozaki et al., 2016 give for Si 2p, which we take for the doublet's centre); N 1s at 405.52 eV in NH3 gas (as given by Jana and Herbert, 2023); C 1s at 290.84 eV in CH4 gas (as given by Wang and Chong, 2025); O 1s at 539.9 eV in H2O gas (as given by Ozaki et al., 2016); Ge 3d5/2 at 36.85 eV in GeH4 gas (our estimate from the unresolved doublet's 36.9 eV in Perry and Jolly, 1973, on a later calibration).", "known_errors": "Our lab check was on bare and ended faces of Si, Ge, diamond and SiC, small organic molecules on Si and Ge, and bare III–V faces. r²SCAN missed 31 measured shifts between two lines of one element in one sample by 0.12 eV on average, or 25% of their mean size (HSE06 by 0.12 eV and PBEsol by 0.14 eV), and by 0.6 at most, and had the right sign in 24 of the 25 of 0.2 eV or more. It missed 6 distances between lines of unlike elements by 0.17 eV on average, or 0.06% (HSE06 by 0.16 eV and PBEsol by 0.24 eV), and by 0.3 at most. In a change of those from one species or surface to another it missed by 0.23 eV, or 25% of the changes' mean size. That met our own marks. It had no case like this one, with such a species on this sort of substrate, so these values' errors may be larger. On the molecules by which we chose the PAW files, r²SCAN's shifts differed on average from those of all-electron PySCF, whose whole core relaxes, by 0.18 eV for Si (7%; 6 molecules; 0.11 eV in the final-state part alone), 0.04 eV for N (1%; 8 molecules; 0.02 eV in the final-state part alone), 0.05 eV for C (1%; 10 molecules; 0.03 eV in the final-state part alone), 0.03 eV for O (2%; 8 molecules; 0.05 eV in the final-state part alone) and 0.04 eV for Ge (1%; 5 molecules; 0.10 eV in the final-state part alone). In tests on a few insulators and semiconductors, a line moved by 0.03 eV on average and 0.16 at most with the holes twice as far apart, at the same coverage (21 holes, in PBEsol); by 0.03 eV on average and 0.10 at most with a thicker slab (9 holes, in PBEsol); by 0.01 eV on average and 0.08 at most with a finer k-mesh (15 holes, in PBEsol); by 0.03 eV on average and 0.13 at most with a cutoff of 600 eV and exact projectors (9 holes, in r²SCAN). No shift of a surface species from a free molecule was checked against measurements, and such a one also has the error of the face's vacuum level. The lines are for this coverage, and include the field of the species in the other cells. In three PBEsol tests outside metals, a quarter of the coverage moved a line by 0.14 to 0.37 eV, or 14 to 27% of the species' change to the vacuum level. A line also depends on its structure: bonds 0.02 Å shorter moved one molecule's Hf 4f by 0.22 eV.", "substrate": {"about": "Its own lines are of a hole on one atom near the clean slab's middle, which is only 6 Å under its outermost atoms, moved by their initial-state shifts to the mean of that element's atoms there.", "binding_energy_eV": {"Ge 3d5/2": {"r²SCAN": 33.84, "HSE06": 33.95, "PBEsol": 33.87}}, "standard_deviation_of_those_atoms'_levels_in_r²SCAN_eV": {"Ge": 0.11}, "electronic_permittivity_in_the_slab's_middle_in_r²SCAN": 15.1, "change_of_the_vacuum_level_from_the_clean_face's_in_r²SCAN_eV": -0.3}, "lines": [{"line": "Si 2p3/2", "atom": "Si1", "which_is": "Si in C4H12NSi, bonded to 2 H and N, and to O of the surface", "atoms_like_it_with_itself": 1, "bond_lengths_ang": {"H": [1.49, 1.49], "N": [1.75], "surface O": [1.62]}, "height_over_the_clean_face's_outermost_heavy_atom_ang": 0.7, "binding_energy_eV": {"r²SCAN": 105.87, "HSE06": 105.91, "PBEsol": 105.76}, "shifts": [{"from": "free SiH2(NEt2)2's Si bonded to 2 H and 2 N", "eV": {"r²SCAN": -0.25, "HSE06": -0.25, "PBEsol": -0.3}, "initial-state_part_in_r²SCAN_eV": 1.05, "final-state_part_in_r²SCAN_eV": -1.3}], "in_r²SCAN": {"bader_charge_without_and_with_the_hole_e": [2.88, 2.45], "species'_gain_of_bader_electrons_with_the_hole": 0.29, "correction_for_the_hole's_images_already_included_eV": 2.83}}, {"line": "N 1s", "atom": "N2", "which_is": "N in C4H12NSi, bonded to 2 C and Si", "atoms_like_it_with_itself": 1, "bond_lengths_ang": {"C": [1.47, 1.48], "Si": [1.75]}, "hydrogen_bonds": ["accepted from O, 1.81 Å from the H"], "height_over_the_clean_face's_outermost_heavy_atom_ang": 1.7, "binding_energy_eV": {"r²SCAN": 403.26, "HSE06": 403.31, "PBEsol": 403.4}, "shifts": [{"from": "free SiH2(NEt2)2's N bonded to 2 C and Si", "eV": {"r²SCAN": -0.27, "HSE06": -0.26, "PBEsol": -0.3}, "initial-state_part_in_r²SCAN_eV": 0.96, "final-state_part_in_r²SCAN_eV": -1.23}], "in_r²SCAN": {"bader_charge_without_and_with_the_hole_e": [-1.53, -1.33], "species'_gain_of_bader_electrons_with_the_hole": 0.15, "correction_for_the_hole's_images_already_included_eV": 3.03}}, {"line": "C 1s", "atom": "C3", "which_is": "C in C4H12NSi, bonded to 2 H, N and C", "atoms_like_it_with_itself": 2, "bond_lengths_ang": {"H": [1.09, 1.1], "N": [1.48], "C": [1.52]}, "height_over_the_clean_face's_outermost_heavy_atom_ang": 2.3, "binding_energy_eV": {"r²SCAN": 290.5, "HSE06": 290.54, "PBEsol": 290.49}, "shifts": [{"from": "free SiH2(NEt2)2's C bonded to 2 H, N and C", "eV": {"r²SCAN": -0.66, "HSE06": -0.66, "PBEsol": -0.7}, "initial-state_part_in_r²SCAN_eV": 0.48, "final-state_part_in_r²SCAN_eV": -1.14}], "in_r²SCAN": {"bader_charge_without_and_with_the_hole_e": [0.4, -0.73], "species'_gain_of_bader_electrons_with_the_hole": 0.09, "range_of_the_like_atoms'_initial-state_shifts_from_this_one_eV": [0.0, 0.1], "correction_for_the_hole's_images_already_included_eV": 3.11}}, {"line": "C 1s", "atom": "C4", "which_is": "C in C4H12NSi, bonded to 3 H and C", "atoms_like_it_with_itself": 2, "bond_lengths_ang": {"H": [1.09, 1.09, 1.09], "C": [1.52]}, "height_over_the_clean_face's_outermost_heavy_atom_ang": 2.5, "binding_energy_eV": {"r²SCAN": 289.61, "HSE06": 289.64, "PBEsol": 289.6}, "shifts": [{"from": "free SiH2(NEt2)2's C bonded to 3 H and C", "eV": {"r²SCAN": -0.59, "HSE06": -0.57, "PBEsol": -0.63}, "initial-state_part_in_r²SCAN_eV": 0.43, "final-state_part_in_r²SCAN_eV": -1.02}], "in_r²SCAN": {"bader_charge_without_and_with_the_hole_e": [0.0, -1.09], "species'_gain_of_bader_electrons_with_the_hole": 0.07, "range_of_the_like_atoms'_initial-state_shifts_from_this_one_eV": [0.0, 0.13], "correction_for_the_hole's_images_already_included_eV": 3.17}}, {"line": "O 1s", "atom": "O5", "which_is": "surface O bonded to Ge, and to Si of the species", "atoms_like_it_with_itself": 1, "bond_lengths_ang": {"Ge": [1.8], "species Si": [1.62]}, "height_over_the_clean_face's_outermost_heavy_atom_ang": 0.0, "binding_energy_eV": {"r²SCAN": 535.67, "HSE06": 535.63, "PBEsol": 535.72}, "in_r²SCAN": {"bader_charge_without_and_with_the_hole_e": [-1.45, -0.86], "correction_for_the_hole's_images_already_included_eV": 2.64}}], "agreement_of_the_functionals": {"shifts_whose_sign_they_agree_on": 4, "shifts_whose_sign_they_disagree_on": 0, "their_mean_span": "0.05 eV, or 11% of the shifts' mean size"}, "clean_face's_top_atoms'_binding_energies_in_r²SCAN_eV": ["O bonded to H and Ge, 0.0 Å deep: 536.06"], "structure": {"about": "In Å, with z along the outward normal. The atoms with lines are numbered, and the rest of the species and the slab's nearest atoms follow.", "cell_ang": [[11.313, 0.0, 0.0], [0.0, 11.313, 0.0], [0.0, 0.0, 25.0]], "atoms": ["Si1 0.00 0.00 0.00", "N2 1.44 0.32 0.94", "C3 2.11 -0.87 1.51", "C4 3.59 -0.66 1.79", "O5 0.16 -1.44 -0.73", "H -1.20 -0.03 0.88", "H -0.15 1.08 -1.01", "C 1.33 1.42 1.92", "C 0.70 2.67 1.34", "H 4.11 -0.32 0.89", "H 3.77 0.07 2.57", "H 4.04 -1.60 2.11", "H 1.98 -1.69 0.81", "H 1.60 -1.16 2.44", "H 0.76 1.07 2.80", "H 2.34 1.66 2.27", "H -0.35 2.51 1.06", "H 1.25 3.01 0.47", "H 0.71 3.47 2.09", "Ge 0.61 -1.86 -2.42", "H 2.59 1.14 -0.20", "H -0.11 4.51 -0.92", "H 5.60 -1.17 -0.94", "O 3.19 1.71 -0.76", "H 8.36 1.68 -0.92", "H 2.73 -3.98 -0.92", "Ge 1.55 0.06 -3.62", "Ge 5.20 -0.79 -2.37", "Ge 9.88 3.00 -3.63", "Ge -1.31 -2.80 -3.63", "Ge 2.38 -3.64 -2.37", "Ge 8.01 2.04 -2.38"]}, "run_times": ["the ground state of a slab in VASP, in PBEsol and then r²SCAN, with its answer to a field (101 atoms): 1,216 s on 16 vCPUs (Intel Xeon).", "the ground state of a slab in VASP, in PBEsol and then r²SCAN and then HSE06 (101 atoms): 2,460 s on 16 vCPUs (AMD EPYC).", "a core hole of a slab in VASP, in PBEsol and then r²SCAN, 5 runs (101 atoms): 503 to 874 s each on 16 vCPUs (AMD EPYC, Intel Xeon).", "a core hole of a slab in VASP, in PBEsol and then r²SCAN and then HSE06, 5 runs (101 atoms): 1,431 to 2,679 s each on 16 vCPUs (AMD EPYC, Intel Xeon)."]}